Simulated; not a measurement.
{"formula": "Rb2KNbOF5", "space_group": "I4mm", "property": "relaxed structure and formation energy", "method": {"name": "r²SCAN", "program": "dft", "known_error": "On oxides and halides in our tests, it missed measured formation enthalpies by 0.07 eV per atom and volumes by 1% on average. Its competing phases and elements may have used any of our builds. Put on one zero, their energies agreed within 0.13 meV per atom in nine of ten, but about one magnetic run in fifty ended in another state."}, "notes": ["A learned potential took the relaxation's first steps, and DFT finished it. No distortion of lower symmetry was looked for, except any that an order of spins or orbitals brings, so the crystal may be unstable against one.", "The hull is built from a list of measured and predicted phases of these elements, in the same method. Most of those were relaxed by a learned potential and then loosely by DFT, which in a few left the potential's cell as it was.", "In our tests the cohesive energies of 22 transition metals missed by 0.4 eV per atom on average, and a compound carries its elements' errors in proportion.", "A label such as F1 counts that element's sites, in the structure's order.", "The formation energy is relative to bcc Rb, bcc K, bcc Nb, O₂ molecules and F₂ molecules.", "Our list of phases has no other structure of this formula, so none was compared.", "r²SCAN can choose the wrong magnetic order, or give one to a crystal that really has none."], "caution": "Some of these results are doubtful; see the notes after them.", "values": {"formation_energy_eV_per_atom": -3.061, "energy_above_hull_meV_per_atom": 27, "cohesive_energy_eV_per_atom": 4.66, "band_gap_eV": 1.73, "gap_is_direct": true, "least_direct_gap_eV": 1.73, "density_g_per_cm3": 3.67, "volume_Å3_per_atom": 18.71, "magnetic_order": "ferromagnetic", "kind_of_order_is_decided_in_this_method": false, "net_moment_μB_per_formula_unit": 1.0, "dimensions_of_bonding": 3, "is_polar": true, "nearest_neighbours_Å": {"Nb–O": 1.78, "Nb–F": 2.07, "K–F": 2.51, "Rb–F": 3.03}, "neighbours": {"Rb": "10 F (4 at 3.03, 2 at 3.22 and 4 at 3.41 Å) and 2 O at 3.25 Å [RbF₁₀O₂ cuboctahedron]", "K": "5 F (4 at 2.51 and 1 at 2.52 Å) and 1 O at 2.62 Å [KF₅O octahedron, angles 86 to 94°]", "Nb": "1 O at 1.78 Å and 5 F (4 at 2.07 and 1 at 2.13 Å) [NbOF₅ octahedron, uneven bonds, angles 82 to 98°]", "O": "1 Nb at 1.78 Å, 1 K at 2.62 Å and 4 Rb at 3.25 Å", "F1": "1 Nb at 2.13 Å, 1 K at 2.52 Å and 4 Rb at 3.22 Å", "F2": "1 Nb at 2.07 Å, 1 K at 2.51 Å and 4 Rb (2 at 3.03 and 2 at 3.41 Å)"}, "shortest_distances_of_other_pairs_Å": {"Rb–K": 3.87, "Rb–Nb": 3.92}, "lowest_mixture_of_other_formulas": [{"formula": "Rb3NbOF6", "space_group": "P2_12_12_1", "share_of_atoms": 0.733, "formation_energy_eV_per_atom": -3.211, "structure_is_by_analogy": true}, {"formula": "KF", "space_group": "Fm-3m", "share_of_atoms": 0.2, "formation_energy_eV_per_atom": -2.929, "structure_is_from": "the Materials Project"}, {"formula": "NbO", "space_group": "Pm-3m", "share_of_atoms": 0.067, "formation_energy_eV_per_atom": -2.218, "structure_is_from": "the Materials Project"}], "energy_above_that_mixture_meV_per_atom": 27}, "structure": {"cell": {"a": 6.43, "c": 9.048}, "sites": [["Rb", "4b", 0, 0.5, 0], ["K", "2a", 0, 0, 0.2377], ["Nb", "2a", 0, 0, 0.7514], ["O", "2a", 0, 0, 0.9482], ["F", "2a", 0, 0, 0.516], ["F", "8c", 0.2251, 0.2251, 0.7203]], "relaxed_in": "r²SCAN", "before_relaxation": {"source": "a calculated one from the Alexandria database", "space_group": "I4mm", "cell": {"a": 6.55, "c": 9.223}, "sites": [["Rb", "4b", 0, 0.5, 0], ["K", "2a", 0, 0, 0.2339], ["Nb", "2a", 0, 0, 0.747], ["O", "2a", 0, 0, 0.9431], ["F", "2a", 0, 0, 0.5115], ["F", "8c", 0.2248, 0.2248, 0.7163]]}}, "notes_on_the_results": {"notes": ["Another state ties with parallel spins, which are shown by convention.", "The lowest orders that were compared lie within 1 meV per magnetic atom of each other, so in this method the crystal would order only below about 10 K, if at all, unless other pairs of spins couple more strongly.", "The magnetic order is undecided, since the lowest states are too close to rank with confidence.", "The gap depends on the order: in r²SCAN and on the same k-points, another state, with opposed spins and no net moment, has a gap that is 0.06 eV wider.", "The band gap is direct, at the zone-boundary point k = (0.5, 0.5, 0). Both edges of the gap belong to the majority spin. The valence bands are as high at the zone-boundary point k = (0.5, 0.5, 0.5), to within 0.01 eV. Here k is in the reciprocal axes of the conventional cell.", "Without a U, the gap in r²SCAN of a compound with moments on an open d shell can be several times too narrow."]}, "run_times": {"relaxation_and_ground_state": ["The learned potential PET-MAD, first guess at the structure, which DFT may not use (10 atoms): 16 s on 4 vCPUs (Intel Xeon).", "r²SCAN single point, 9 runs: from 4 s (10 atoms, 3×3×3 k-mesh, light settings) to 20 s (20 atoms, 32 k-points, spin-polarised, light settings) on 4 vCPUs (Intel Xeon), summing to 1.7 min.", "r²SCAN single point (20 atoms, 96 k-points, spin-polarised): 8 s on 16 vCPUs (AMD EPYC).", "r²SCAN relaxation (10 atoms, 75 k-points, spin-polarised, 6 steps): 17 s on 4 vCPUs (Intel Xeon).", "r²SCAN single point with band energies, 2 runs (10 atoms, 192 k-points, spin-polarised): 10 s (bands at 61 k-points) and 12 s (bands at 36 k-points) on 16 vCPUs.", "r²SCAN single point with band energies (10 atoms, 192 k-points, bands at 15 k-points, spin-polarised): 25 s on 4 vCPUs (Intel Xeon).", "Together these used 19 vCPU-minutes."]}}